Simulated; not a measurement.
{"material": "amorphous Nb₅₃Ta₃₉Ge₈ oxide", "family": "optical oxide films and glasses", "design": {"base": "Nb", "second": "Ta", "second_percent": 39, "third": "Ge", "third_percent": 8, "fourth": null, "fourth_percent": 0}, "nominal_atomic_percent": {"Ge": 2.31, "Nb": 15.32, "O": 71.1, "Ta": 11.27}, "method": "The learned potential PET-MAD-S 1.6 cooled 6 melts of about 98 atoms (starting temperature 4100 to 4300 K) at 89 to 94 K/ps, with its pressure corrected to DFT's, to 45% of their starting temperature, and then to 300 K in a few ps. r²SCAN+rVV10 then relaxed each glass's atoms and volume at 0 K. Springs kept the hot anions from pairing. So fast a quench leaves more disorder than a real glass has, and the composition may really crystallise or unmix. VASP then calculated the cells in r²SCAN+rVV10 at one k-point, without spin. A cell counts as relaxed if no force is over 0.15 eV/Å. A learned potential proposes how the ions follow a strain or a field, and directions in which it slides are pinned. That can leave one cell's modulus a fifth too high. The moduli are Voigt's averages, an upper bound. Neighbours are counted within 1.32 times the cation's usual distance to its three nearest anions, and their means are over the cations. The mean bond length averages each kind of bond's median. The formation energy is from the elements' crystals and molecules, whose runs had their own cutoff and k-meshes, with no correction. The electrons' responses are plain r²SCAN's. The spectrum is of independent electrons on a finer mesh, with the empty bands raised by HSE06's shift. Tauc's line is fitted where α is 30,000 to 200,000 per cm, and no gap is given where it ends well below the cells' lowest transitions. The index is at 633 nm, from ε∞ in a finite field, with that spectrum's dispersion.", "check_against_measurements": {"summary": "Against measurements on dense films and bulk glasses of oxides and oxynitrides, this method's mean error, and its root-mean-square error in a change, were: density 1% low and 5% (45 cases); Young's modulus 18% low and 21% (29 cases); index 1% high and 3% (34 cases); dielectric constant κ 3% low and 37% (76 cases); Tauc gap 13% low and 23% (31 cases, and 1 with no value). Over amorphous materials of all sorts, they were 1% high and 2% for 50 bond lengths, and 1% high and 13% for 53 coordination numbers. No formation energy or thermal conductivity was compared.", "properties": {"density": {"bar": "met", "least_change_taken_as_resolved": "12%"}, "Young's modulus": {"bar": "missed, with an error in a change of 21% (23% among films), against a bar of 11% and 64% for predicting no change", "least_change_taken_as_resolved": "26%"}, "refractive index": {"bar": "missed, with an error in a change of 4.1% among films, against a bar of 3.5% and 19% for predicting no change", "least_change_taken_as_resolved": "7%"}, "dielectric constant κ": {"bar": "missed, with an error in a change of 37% (45% among films), against a bar of 15% and 90% for predicting no change", "least_change_taken_as_resolved": "57%"}, "Tauc gap": {"bar": "missed, with an error in a change of 23%, against a bar of 9% and 39% for predicting no change", "least_change_taken_as_resolved": "26%"}, "mean bond length": {"bar": "missed, with an error in a change of 2.7% among films, against a bar of 2% and 22% for predicting no change", "least_change_taken_as_resolved": "4%"}, "mean coordination number": {"bar": "missed, with an error in a change of 13% (15% among films), against a bar of 10% and 69% for predicting no change", "least_change_taken_as_resolved": "17%"}}}, "density_g_per_cm3": {"mean": 5.414, "standard_error": 0.113, "cells": 6}, "youngs_modulus_gpa": {"mean": 71.672, "standard_error": 6.462, "cells": 6}, "refractive_index": {"mean": 2.112, "standard_error": 0.039, "cells": 4}, "static_dielectric_constant": {"mean": 21.011, "standard_error": 2.21, "cells": 4}, "tauc_gap_ev": {"mean": 4.304, "standard_error": 0.048, "cells": 4}, "mean_coordination": {"mean": 5.465, "standard_error": 0.059, "cells": 6}, "mean_bond_length_angstrom": {"mean": 1.937, "standard_error": 0.006, "cells": 6}, "formation_energy_ev_per_atom": {"mean": -2.823, "standard_error": 0.011, "cells": 6}, "reuss_lower_bound_on_youngs_modulus_gpa": 60.835, "neighbours": {"Ge": {"O": {"number": 4.214, "median_distance_angstrom": 1.753}}, "Nb": {"O": {"number": 5.478, "median_distance_angstrom": 1.943}}, "O": {"Ge": {"number": 0.141, "median_distance_angstrom": 1.753}, "Nb": {"number": 1.179, "median_distance_angstrom": 1.943}, "Ta": {"number": 0.902, "median_distance_angstrom": 1.957}}, "Ta": {"O": {"number": 5.712, "median_distance_angstrom": 1.957}}}, "spectrum": {"note": "Near and below the gap it includes the defect states that so fast a quench leaves.", "photon_energy_ev": [3.3, 3.8, 4.3, 4.8, 5.3, 5.8, 6.3, 6.8, 7.3], "epsilon_2": [0.0, 0.0, 0.04, 0.83, 2.89, 4.863, 5.567, 5.513, 5.0]}, "notes_on_the_results": {"remarks": ["HSE06's highest filled and lowest empty levels at Γ, which may be a defect's, lie 4.20, 4.34, 4.25, 4.52 eV apart in the cells. It puts the six levels on each side of the gap 1.07 eV further apart, on average, than r²SCAN does.", "Tauc's line is fitted to the cells' mean r²SCAN spectrum of independent electrons, raised by that much, where α is 30,000 to 200,000 cm⁻¹. α first reaches 10,000 cm⁻¹ at 4.45 eV and 100,000 cm⁻¹ at 4.90 eV.", "The cells' own indices are 2.206, 2.070, 2.135, 2.031, and those cells' mean density is 5.452 g/cm³."]}, "run_times": ["melt and quench on the learned potential PET-MAD-S 1.6 (with VASP's single points, to correct its pressure), 6 runs (97 to 100 atoms): 6,326 to 11,762 s each on 4 vCPUs (AMD EPYC).", "r²SCAN+rVV10 relaxation in VASP, 6 runs (97 to 100 atoms): 692 to 2,084 s each on 16 vCPUs (AMD EPYC, Intel Xeon).", "r²SCAN response to a field in VASP, 4 runs (97 to 100 atoms): 1,432 to 4,584 s each on 16 vCPUs (AMD EPYC, Intel Xeon).", "r²SCAN+rVV10 force constants in VASP, 4 runs (97 to 100 atoms): 933 to 1,556 s each on 16 vCPUs (AMD EPYC, Intel Xeon).", "r²SCAN+rVV10 elastic constants in VASP, 6 runs (97 to 100 atoms): 1,737 to 3,164 s each on 16 vCPUs (AMD EPYC, Intel Xeon).", "HSE06 levels in VASP, 4 runs (97 to 100 atoms): 285 to 383 s each on 16 vCPUs (AMD EPYC, Intel Xeon).", "r²SCAN optical spectrum in VASP, 4 runs (97 to 100 atoms): 678 to 1,338 s each on 16 vCPUs (AMD EPYC).", "r²SCAN response to a field in VASP (again, by damped steps, as the Born charges had missed their sum rule) (100 atoms): 8,829 s on 16 vCPUs (Intel Xeon)."]}